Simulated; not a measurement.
{"property": "capture of carriers at a defect's level", "host": "monoclinic HfO₂", "formula": "HfO2", "space_group": "P2_1/c", "defect": "C on a site of O next to Lu on a site of Hf", "symbol": "C_O–Lu_Hf", "level": "(-1/-2)", "lies_on": "site 1 of O's 2 kinds (4 Hf at a mean 2.20 Å in the crystal)", "series": ["Capture at the levels of C_O–Lu_Hf in monoclinic HfO₂", "Capture at the (-1/-2) level of C_O in monoclinic HfO₂, alone and with a neighbouring defect", "Capture at the (-1/-2) level of Lu_Hf in monoclinic HfO₂, alone and with a neighbouring defect"], "method": "Every value is calculated by DFT, and not measured, in our plane-wave PAW DFT code. Each is under its method's name: the screened hybrid HSE06; DD-r²SCAN, which is r²SCAN with a share of 1/ε∞ = 0.22 of unscreened exact exchange; the middle-range hybrid HISS; or plain r²SCAN, whose gap is too narrow. The cell has 144 sites, on r²SCAN's lattice, with one mean-value k-point and smooth cutoffs centred on 510 eV (HSE06 and HISS) and 540 eV (DD-r²SCAN and r²SCAN). Each charge's start came from a search of many sites, shapes and spins in r²SCAN and HSE06, on an earlier build. HSE06 relaxed those starts. To find two states that a downhill path joins, one charge's structure is then given the other charge and relaxed. Each method relaxed both states at those spins, and followed each along the line through the minima, with closed shells kept unpolarised. Lower electronic states were searched for at both minima's structures, and not at the other points. The points take a looser SCF tolerance than the default, which moved a test's energy by under 0.2 meV. Where the carrier leaves its orbital on the defect, the difference of the two curves is extended as a straight line. Levels have Kumagai and Oba's correction (Phys. Rev. B 89, 195205), and count from that method's own band edges. The ions beyond the cell are added, as a second vibration that a point charge displaces, to the relaxation energies, Huang–Rhys factors, light, barriers and cross-sections. Cross-sections follow Alkauskas, Yan and Van de Walle (Phys. Rev. B 90, 075202), on each method's anharmonic curves. All take HSE06's electron–phonon coupling with the bands within 26 meV of the edge, uncorrected for the cell's charge, and a point charge's Sommerfeld factor at HSE06's harmonic mean mass. That analysis is by our own code. There is no spin–orbit coupling, dispersion term, vibrational entropy or narrowing of the gap by vibrations.", "lab_check": {"result": "This kind missed most of the marks that were set before it was compared with measurements. Only its levels passed. The figures are HSE06's, mostly for Si, Ge and GaN, and no gate oxide or silicon nitride was checked.", "levels": "Passed in HSE06 and DD-r²SCAN, and missed in the other two. 55 of 57 were found, and missed by 0.13 eV on average (10% of the gap), and by up to 0.67. DD-r²SCAN's missed by 0.13, HISS's by 0.18 and r²SCAN's by 0.28. Differences within a host missed by 0.14 eV, which is 90% of their mean size, though those over 0.2 eV had the right sign in 93% of pairs. The only three in oxides (Ga₂O₃ and ZnO) were all about 0.4 eV too shallow (34 to 71% of their depth). HSE06's gaps of GaN and AlN are 8% too narrow, and the other hybrids' 5 to 16% too wide. Oxides' gaps may be further off.", "relaxation_energies": "Missed. 20 were too large by 0.17 eV on average (53% of the measured mean), as an offset and not a factor, and the other hybrids' were larger still. In GaN about 0.07 eV of that comes from how the measured ones are defined. Changes within a host were good to 28%, and those over 0.1 eV had the right sign in 96% of pairs. Ten phonon energies were 37% too low, largely as they leave out the ions beyond the cell.", "light": "Missed. All 16 energies were too low, by 0.45 eV on average (17%; DD-r²SCAN's missed by 12% and HISS's by 11%) and by up to 1.3 in ZnO, though changes over 0.2 eV within a host all had the right sign. Ten widths in GaN were within 11% on average, but their order was unreliable.", "cross_sections": "Missed badly. 30 of 44 got a value. The 16 that release under three times their relaxation energy were off by a median factor of 10, and by up to 10⁵. The other 14 were off by a median factor of about 6,000, and by up to 10¹⁰ or more, nearly all too low, as were all 7 at attractive centres.", "barriers": "Missed. The cross-sections' own had a value for only 11, which missed by 0.02 eV on average, or as much as their size. Of the 16 classical barriers on the curves, 8 were under 0.1 eV, and the rest were 0.12 to 2.3 eV. So a high barrier or a small cross-section here doesn't show that the real capture is slow."}, "known_error": "A random sample, of 69 levels of 25 defects, was repeated in HSE06 in a cell about twice as large, at one k-point. In gaps over 2 eV the levels moved by 0.3% of the gap on average, the relaxation energies by 1.5% of their mean and the barriers by 5% of theirs. In narrower gaps those were 1.3%, 7% and 27%, the last mostly in a few cases. Cross-sections typically moved under twofold, but at worst by over 10⁵ (in Ge). By the later, fuller set of those repeats, about one in nine distances between the minima, and one in seven Huang–Rhys factors, moved by 10% or more. Searching 26 crossings in all coordinates changed their barriers by about 20% of their mean, and lowered 5 by over 0.1 eV. In a small cell, VASP's HSE06 repeated 172 sums of the two relaxation energies to 0.3% of their mean in the wider gaps, and to 0.5% in the narrower. In one more it ended in another electronic state, and was 55% higher. A barrier that rests on an extended curve is rough. Searching 61 defects again, with three times the random moves, found a lower state at 7 of their 183 stable charges (4%).", "definitions": "Q is the mass-weighted distance along the straight line from the higher charge's minimum (x = 0) to the lower's (x = 1). A charge's relaxation energy is its energy at the other's structure above its own minimum. Its phonon energy is from the cell's curvature along Q about that minimum, and its Huang–Rhys factor counts the phonons in its relaxation. A barrier on the curves is the least classical energy at which the two states meet, with the carrier at its band's edge. Tunnelling or a crossing off the line can make a real activation energy far lower, and a repulsive centre's field adds to it. Marcus's is (released − λ)²/4λ, for the mean relaxation energy λ, where the two are within twofold. A capture is inverted if it releases more than the final charge's relaxation energy. Light's energies are vertical ones, between the level and that band's edge. They're given where they lie in the gap and both charges keep the carrier on the defect, and don't show that it glows. A width is at half height, for a Gaussian. It takes one vibration along the line for all those in the cell, and so is narrower than they would give wherever soft and stiff ones both take part. A cross-section is for direct capture by many phonons alone, into one final structure, and is the coefficient over √(3kT/m), with the density-of-states mass. It leaves out capture through excited or hydrogen-like states, other vibrations, Auger capture and light, so a real one can be far larger. The carrier is taken to be in its band, though many oxides trap holes by themselves. A host's atom between the sites, with an empty site beside it, has sometimes just swung aside by about 1 Å, with its bonds whole. A small v is a vacancy.", "notes_with_values_in_HSE06_unless_they_name_another_method": ["In this host HSE06 traps a hole with no defect, about 0.11 eV from its band's edge. So a defect binds one only by as much as its level is deeper than that.", "Some of these results are doubtful; see the notes after them."], "band_gap_eV": {"HSE06": 5.72, "DD-r²SCAN": 6.58, "HISS": 6.58, "r²SCAN": 4.59}, "level_above_valence_band_eV": {"HSE06": 3.47, "DD-r²SCAN": 3.75, "HISS": 4.01, "r²SCAN": 2.5}, "distance_between_the_minima_u½Å": {"HSE06": 5.11, "DD-r²SCAN": 5.07, "HISS": 5.1, "r²SCAN": 5.08}, "longest_move_of_an_atom_Å": {"HSE06": 0.45, "DD-r²SCAN": 0.45, "HISS": 0.46, "r²SCAN": 0.45}, "part_of_each_relaxation_energy_from_ions_beyond_the_cell_eV": 0.28, "states": [{"charge": -1, "net_spin_μB": 0, "structure_in_HSE06": "One C lies 0.57 Å from a 4-fold site of O, with 1 O at 1.60 Å, 3 Hf at 2.08 to 2.28 Å and 1 Lu at 2.42 Å. One Lu lies on a 7-fold site of Hf, with 6 O at 2.16 to 2.35 Å and 1 C at 2.42 Å. Those two atoms are 2.42 Å apart.", "relaxation_energy_eV": {"HSE06": 2.04, "DD-r²SCAN": 2.04, "HISS": 2.12, "r²SCAN": 1.73}, "phonon_energy_meV": {"HSE06": 38, "DD-r²SCAN": 38, "HISS": 40, "r²SCAN": 35}, "Huang_Rhys_factor": {"HSE06": 49.0, "DD-r²SCAN": 50.0, "HISS": 50.0, "r²SCAN": 45.0}}, {"charge": -2, "net_spin_μB": 1, "structure_in_HSE06": "One C lies on a 4-fold site of O, with 3 Hf at 2.13 to 2.18 Å, 1 Lu at 2.25 Å and 3 O at 2.44 to 2.74 Å. One Lu lies on a 7-fold site of Hf, with 6 O at 2.15 to 2.38 Å and 1 C at 2.25 Å. Those two atoms are 2.25 Å apart.", "relaxation_is_a_rough_one_from_an_extended_curve_in": "HSE06, DD-r²SCAN, HISS and r²SCAN", "relaxation_energy_eV": {"HSE06": 3.06, "DD-r²SCAN": 3.24, "HISS": 3.36, "r²SCAN": 2.91}, "phonon_energy_meV": {"HSE06": 32, "DD-r²SCAN": 33, "HISS": 33, "r²SCAN": 31}, "Huang_Rhys_factor": {"HSE06": 91.0, "DD-r²SCAN": 94.0, "HISS": 97.0, "r²SCAN": 89.0}}], "electron_capture": {"reaction": "C_O–Lu_Hf(-1) + e⁻ → C_O–Lu_Hf(-2)", "centre": "repulsive", "energy_released_eV": {"HSE06": 2.25, "DD-r²SCAN": 2.83, "HISS": 2.56, "r²SCAN": 2.09}, "barrier_rests_on_an_extended_curve_in": "HSE06, DD-r²SCAN, HISS and r²SCAN", "barrier_on_the_curves_eV": {"HSE06": 0.07, "DD-r²SCAN": 0.02, "HISS": 0.06, "r²SCAN": 0.07}, "Marcus's_barrier_eV": {"HSE06": 0.01, "DD-r²SCAN": 0.0, "HISS": 0.0, "r²SCAN": 0.01}, "absorbed_light_that_frees_the_carrier_eV": {"HSE06": 4.29, "DD-r²SCAN": 4.87, "HISS": 4.69, "r²SCAN": 3.82}, "direct_multiphonon_cross_section_at_300_K_cm²": {"HSE06": 4.7e-17, "DD-r²SCAN": 3.1e-16, "HISS": 6.4e-17, "r²SCAN": 4.3e-17}, "its_range_among_the_hybrids_in_decades": 0.8, "in_HSE06": {"coupling_eV_per_u½Å": 0.038, "coupling_taken_at": "C_O–Lu_Hf(-2)", "Sommerfeld_factor_at_300_K": 0.009, "coefficient_at_300_K_cm³_per_s": 4.4e-10, "cross_section_cm²": {"150 K": 4.7e-18, "450 K": 1.4e-16}, "its_activation_energy_near_300_K_eV": 0.08}}, "hole_capture": {"reaction": "C_O–Lu_Hf(-2) + h⁺ → C_O–Lu_Hf(-1)", "centre": "attractive", "energy_released_eV": {"HSE06": 3.47, "DD-r²SCAN": 3.75, "HISS": 4.01, "r²SCAN": 2.5}, "barrier_on_the_curves_eV": {"HSE06": "not found, as the level stops moving", "DD-r²SCAN": "not found, as the level stops moving", "HISS": "not found, as the level stops moving"}, "Marcus's_barrier_eV": {"HSE06": 0.08, "DD-r²SCAN": 0.12, "HISS": 0.15, "r²SCAN": 0.0}, "emitted_light_eV": {"HSE06": 1.43, "DD-r²SCAN": 1.71, "HISS": 1.89, "r²SCAN": 0.77}, "its_width_at_0_K_eV": {"HSE06": 0.47, "DD-r²SCAN": 0.48, "HISS": 0.49, "r²SCAN": 0.44}, "doubts_on_the_cross_section": "The coupling along the line is very weak, as it is where symmetry forbids it, so other vibrations, or a band just past the edge, may carry the capture. In r²SCAN the curves cross close to the minimum at which the coupling was taken, where a coupling that is linear in the move vanishes, so the cross-section may be off tenfold or more, mostly by being too small. An attractive centre often captures much faster through its hydrogen-like states.", "direct_multiphonon_cross_section_at_300_K_cm²": {"r²SCAN": 9.8e-20}, "in_HSE06": {"coupling_eV_per_u½Å": 0.0007, "coupling_taken_at": "C_O–Lu_Hf(-2)", "Sommerfeld_factor_at_300_K": 30.0}}, "agreement_between_methods": {"the_level_lies": {"in the gap's upper half": "HSE06, DD-r²SCAN, HISS and r²SCAN"}, "the_electron's_capture_is": {"not inverted": "HSE06, DD-r²SCAN, HISS and r²SCAN"}, "the_hole's_capture_is": {"inverted": "HSE06, DD-r²SCAN, HISS and r²SCAN"}, "range_of_λ_among_the_hybrids_as_percent_of_its_mean": 7}, "atoms_in_HSE06": {"orbital_that_takes_the_carrier": "By Löwdin's projections at x = 0.5 and one k-point, which can make like atoms differ, it has 46% on C1 (mostly p), 18% on O1 (mostly p), 8% on Lu1 (mostly d) and 6% on Hf3 (mostly d), and 2% on the half of the atoms that is furthest from the defect.", "bonds_and_near_distances_that_change_most_Å_from_-1_to_-2": ["O1–C1 1.599 → 2.441", "Hf4–O1 2.369 → 2.016", "C1–Lu1 2.421 → 2.246", "Hf3–C1 2.281 → 2.160", "Hf2–O11 2.116 → 2.230", "Hf1–O10 2.084 → 2.156"], "columns": "atom | place at x = 0, in Å from the defect's middle | move to x = 1, in Å | moments at x = 0 and 1, in μB | Bader charges likewise", "nearest_atoms": ["C1 | -0.53 -0.77 -0.77 | 0.43 0.06 0.13 | 0.00 0.53 | -1.18 -1.62", "Lu1 | 0.53 0.77 0.77 | 0.06 0.06 0.07 | 0.00 0.11 | 2.21 2.16", "O1 | -1.92 -1.18 -1.44 | -0.43 0.08 -0.06 | 0.00 0.09 | -1.20 -1.34", "Hf1 | -1.65 -1.84 0.62 | 0.06 0.09 -0.16 | 0.00 0.04 | 2.60 2.63", "Hf2 | -1.10 0.58 -2.33 | -0.02 -0.15 0.13 | 0.00 0.06 | 2.64 2.66", "O2 | 2.37 -0.31 1.15 | 0.05 0.01 0.01 | 0.00 0.01 | -1.37 -1.37", "O3 | 1.83 2.38 0.08 | 0.00 0.03 0.01 | 0.00 0.00 | -1.36 -1.36", "O4 | -1.03 1.98 1.85 | 0.00 0.02 0.04 | 0.00 0.00 | -1.42 -1.42", "Hf3 | 0.96 -2.18 -1.77 | 0.05 0.00 0.00 | 0.00 0.06 | 2.70 2.67", "O5 | 1.37 1.50 2.77 | 0.03 0.01 0.05 | 0.00 0.01 | -1.36 -1.36", "O6 | -0.52 -0.79 2.15 | -0.01 0.02 -0.01 | 0.00 0.01 | -1.40 -1.40", "O7 | -0.53 2.03 -0.90 | -0.04 -0.02 0.04 | 0.00 0.00 | -1.41 -1.41", "O8 | -0.52 -3.46 -0.74 | 0.00 0.04 -0.04 | 0.00 0.01 | -1.40 -1.40", "O9 | 0.45 -0.69 -3.29 | -0.02 -0.03 0.00 | 0.00 0.01 | -1.41 -1.41", "O10 | -0.91 -3.31 1.89 | -0.01 0.04 -0.06 | 0.00 0.00 | -1.41 -1.41", "O11 | -0.01 1.99 -3.48 | -0.03 -0.04 0.05 | 0.00 0.00 | -1.41 -1.41", "Hf4 | -4.03 -2.22 -1.76 | 0.00 0.03 -0.01 | 0.00 0.01 | 2.77 2.75", "Hf5 | 3.93 0.40 -2.20 | 0.01 -0.01 -0.01 | 0.00 0.00 | 2.77 2.76"]}, "curves_in_HSE06": {"columns": "x | Q in u½Å | the cell's energy in eV above its own minimum, of C_O–Lu_Hf(-1) | of C_O–Lu_Hf(-2). Brackets mark a point that the curve leaves out, as one charge's electrons are changing their state there or before it, and a dash one that wasn't obtained.", "points": ["-0.54 | -2.75 | 2.677 | –", "-0.43 | -2.21 | 1.461 | –", "-0.31 | -1.60 | 0.633 | –", "-0.22 | -1.14 | 0.285 | (2.839)", "0.00 | 0.00 | 0.000 | (2.453)", "0.25 | 1.28 | 0.200 | 1.637", "0.50 | 2.55 | 0.628 | 0.749", "0.75 | 3.83 | 1.153 | 0.190", "1.00 | 5.11 | 1.753 | 0.000", "1.22 | 6.21 | 2.298 | 0.148", "1.43 | 7.32 | (2.922) | 0.601", "1.66 | 8.50 | – | 1.386", "1.91 | 9.74 | – | 2.675"]}, "host_crystal": {"primitive_cell_Å": ["5.1136 0.0000 -0.0068", "0.0000 5.1816 0.0000", "-0.8647 0.0000 5.2237"], "supercell_matrix": [[-1, 2, -1], [1, 2, 1], [2, -1, -1]], "nearest_image_Å": 12.4, "means_over_directions_in_r²SCAN": {"optical_permittivity": 4.55, "static_permittivity": 17.6, "mean_longitudinal_optical_phonon_meV": 83}, "masses_of_one_band_and_valley_in_HSE06": {"electron": {"density_of_states": 1.6, "harmonic_mean": 1.3}, "hole": {"density_of_states": 3.1, "harmonic_mean": 2.7}}}, "notes_on_the_results": {"notes_with_values_in_HSE06_unless_they_name_another_method": ["C_O–Lu_Hf(-1) is never the lowest charge (a negative U), by at least 0.02 eV: 0 and -3 are equal at 3.46 eV from the valence band's edge, though their lowest states and its own aren't all on one kind of site.", "At the other charge's structure C_O–Lu_Hf(-1) has a lower electronic state than the one whose values are given: by 0.46 eV in HSE06 (net spin 2 μB), 0.64 eV in DD-r²SCAN (net spin 2 μB), 0.42 eV in HISS (net spin 0 μB) and 0.46 eV in r²SCAN (net spin 2 μB).", "C_O–Lu_Hf(-2) is never the lowest charge (a negative U), by at least 0.03 eV: 0 and -3 are equal at 3.46 eV from the valence band's edge, though their lowest states and its own aren't all on one kind of site.", "In the search for starts this pair at -2 lay above its separated parts at every Fermi level, so there it isn't bound, and would last only while they can't move.", "In HSE06, DD-r²SCAN and HISS the level stops moving along the line before it reaches the valence band. An excited state, which an extended curve may follow, or other motions could still take it there, so this doesn't show that holes are captured slowly."]}, "run_times": ["HSE06 relaxation and search for lower electronic states in our DFT code, 3 runs (144 atoms): 33 to 51 s each on one H100.", "HSE06 in our DFT code: both charges' relaxations, the points of both curves, and the searches for lower electronic states (144 atoms): 369 s on one H100.", "HSE06 relaxation of the perfect supercell, and band edges in the primitive cell, in our DFT code (144 atoms): 19 s on one H200.", "HSE06 electron–phonon couplings with the band edges in our DFT code (144 atoms): 172 s on one H100.", "DD-r²SCAN in our DFT code: both charges' relaxations, the points of both curves, and the searches for lower electronic states (144 atoms): 413 s on one H100.", "DD-r²SCAN relaxation of the perfect supercell, and band edges in the primitive cell, in our DFT code (144 atoms): 17 s on one H200.", "HISS in our DFT code: both charges' relaxations, the points of both curves, and the searches for lower electronic states (144 atoms): 364 s on one H100.", "HISS relaxation of the perfect supercell, and band edges in the primitive cell, in our DFT code (144 atoms): 49 s on one H200.", "r²SCAN in our DFT code: both charges' relaxations, the points of both curves, and the searches for lower electronic states (144 atoms): 1,860 s on 32 vCPUs (AMD EPYC 9755).", "r²SCAN relaxation of the perfect supercell, and band edges in the primitive cell, in our DFT code (144 atoms): 20 s on 32 vCPUs (AMD EPYC)."]}